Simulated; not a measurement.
{"formula": "Ag2Cr3NbS8", "space_group": "C2", "property": "refractive index and optical absorption", "method": {"name": "r²SCAN by independent particles, moved to HSE06's gap, without excitons, local fields, phonons or spin–orbit coupling", "program": "dft", "known_error": "We have no test on magnets, and in our tests on 54 other crystals with direct gaps over 1.2 eV, it missed the refractive index measured below the gap by 3% on average."}, "notes": ["HSE06 can open a false gap in a magnetic chalcogenide, pnictide or intermetallic compound of V, Cr, Fe, Co or Ni that is really a metal, or make a real gap far too wide: in one of our tests three times the measured one.", "The onsets share the error of HSE06's gap. In our tests on 44 magnetic insulators of 3d metals, HSE06 missed the measured gap, mostly an edge of absorption, by 0.7 eV on average, and was usually too wide.", "The remaining notes are on the crystal's structure and ground state.", "r²SCAN can choose the wrong magnetic order, or give one to a crystal that really has none."], "caution": "Some of these results are doubtful; see the notes after them.", "values": {"refractive_index_at_long_wavelengths": 3.58, "electronic_permittivity": 12.8, "refractive_index_at_589_nm": 3.4, "refractive_index_at_589_nm_by_polarisation": {"perpendicular to the bc plane": 3.31, "along c": 3.44, "along b": 3.45}, "birefringence_at_long_wavelengths": 0.322, "birefringence_at_589_nm": 0.136, "abbe_number": null, "onset_of_direct_absorption_at_1_per_μm_eV": 0.67, "onset_above_band_gap_eV": 0.17, "onset_of_direct_absorption_at_10_per_μm_eV": 1.16, "direct_absorption_at_589_nm_per_μm": 17, "efficiency_of_an_ideal_solar_cell_0.5_μm_thick_by_direct_absorption_percent": 13.9}, "structure": {"cell": {"a": 12.443, "b": 7.289, "c": 7.247, "beta": 124.69}, "sites": [["Ag", "4c", 0.1299, 0, 0.8757], ["Cr", "2a", 0, 0.4804, 0], ["Cr", "4c", 0.2494, 0.2348, 0.4968], ["Nb", "2b", 0, 0.5196, 0.5], ["S", "4c", 0.0083, 0.719, 0.2501], ["S", "4c", 0.0158, 0.2645, 0.2657], ["S", "4c", 0.2342, 0.4863, 0.2673], ["S", "4c", 0.2386, 0.4806, 0.712]], "relaxed_in": "r²SCAN", "starting_structure": "a calculated one from the Materials Project"}, "ground_state": {"method": "r²SCAN", "program": "dft", "energy_above_hull_meV_per_atom": 12, "magnetic_order": "ferromagnetic", "kind_of_order_is_decided_in_this_method": false}, "notes_on_the_results": {"notes": ["Every transition is moved up by 0.34 eV, which makes the least direct gap 0.51 eV, as in HSE06. That is also its band gap.", "The transition across r²SCAN's least direct gap, at Γ, is weak: its Kane energy 2|p|²/m is 0.19 eV, as a mean over polarisations. The first transition at that point whose mean Kane energy is 1 eV or more lies 0.37 eV higher.", "Some polarisation reaches 1 per μm at 0.52 eV, and at 0.86 eV all of them do, a spread of 0.34 eV. The first polarisation lies nearly perpendicular to the bc plane and the last along b, 90° apart.", "Up to 8 eV, the mean ε₂, smoothed by 0.1 eV, has peaks of 7.5 at 1.4 eV, 11 at 2.9 eV and 9.3 at 4.4 eV.", "Light of 589 nm lies above the direct gap, so the index there is the real part of a complex one, which we haven't tested and which can change fast with the wavelength. The mean index rises by 0.3115 from 656 to 486 nm, for an Abbe number of 7.7, which doesn't count, since the crystal absorbs at or near those wavelengths.", "Sunlight (AM1.5G) offers 66.6 mA/cm² above the band gap of 0.51 eV, of which a film 500 nm thick on a mirror, with no reflection at its front, absorbs 61.4. With only the radiative loss of a perfect absorber with that gap, a film's efficiency would be 13.9%. That is as uncertain as the absorption near the edge.", "The shift exceeds the gap that it corrects, so the strength of the absorption near the edge is uncertain. Where that absorption is strong, the index is uncertain too, even at long wavelengths. In a magnet one shift for all transitions is crude, and those within an ion's own shell, which colour many such crystals, are missing.", "The remaining notes are on the crystal's structure and ground state.", "The magnetic order is undecided, since the lowest states are too close to rank with confidence.", "The gap depends on the order: in r²SCAN and on the same k-points, another state, with opposed spins and no net moment, has a gap that is 0.06 eV wider.", "Calculated moments can open a gap as narrow as this crystal's in one that is really a metal, as r²SCAN's do in TaSe₂, though a real gap may also be wider."]}, "run_times": {"this_property": ["HSE06 single point with band energies, 2 runs (14 atoms, 3×3×3 k-mesh, spin-polarised): 77 s (bands at 5 k-points) and 1.8 min (bands at 7 k-points) on 16 vCPUs (AMD EPYC).", "PBEsol+U single point, 5 runs (14 atoms, 2×2×2 k-mesh, spin-polarised): 9 to 14 s each on 4 vCPUs (AMD EPYC), summing to 57 s.", "PBEsol+U search for the lowest filling of the orbitals (14 atoms, 2×2×2 k-mesh, spin-polarised, light settings): 64 s on 4 vCPUs (AMD EPYC).", "PBEsol+U single point (14 atoms, 2×2×2 k-mesh, spin-polarised): 16 s on 4 vCPUs (AMD EPYC).", "HSE06 single point with band energies (14 atoms, 3×3×3 k-mesh, bands at 7 k-points, spin-polarised): 4.8 min on 16 vCPUs (AMD EPYC).", "r²SCAN single point with independent-particle optics, 2 runs (14 atoms, 144 k-points, spin-polarised): 63 s (1 k-point for the optics, 38 empty bands) and 26 min (73 empty bands, k·p interpolation between the k-points) on 16 vCPUs (AMD EPYC).", "Together these used 9.4 vCPU-hours."]}}